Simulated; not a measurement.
{"material": "amorphous SiO₂/largely crystalline HfO₂ with an oxide layer of Zr, at 3.6×10¹⁴ cations/cm²", "family": "thinner and thicker dipole layers between amorphous silica and largely crystalline hafnia", "design": {"dopant": "Zr", "codopant": null, "share": 50, "cations": 4}, "added_cations_1e14_per_cm2": {"Zr": 3.63}, "method": "Learned potentials made this structure. NEP89 quenched the two films, and PET-MAD relaxed them, and then, with every mass set to 25 u, melted the middle of the stack at 5000 K, held it at 3200 K for 4.5 ps, cooled it to 1400 K in 9 ps and then to 100 K, and relaxed it. r²SCAN at 500 eV (PAW, Γ point, dipole correction) then relaxed it for up to 12 steps, towards 0.12 eV/Å. Atoms tagged 0 stayed where the potentials put them, and those tagged 2 moved as one body. The undoped stacks' and crystalline oxides' values were calculated beforehand in the DFT code, with the same PAW files. A threshold shift is the vacuum step of a blank, which is the same stack with a layer of HfO₂, less this stack's. The blank's layer has as many cations as this one. What HSE06 adds to the blank is taken from a blank with eight. No cell was tested for whether bonds still join the silica to the hafnia.", "check_against_measurements": "At this dose the method failed its check. With La, Al and Y, mean shifts from the blank were 0.165 V off, where predicting no shift gives 0.166, though the three came out in the measured order. From the stack with no layer, which wasn't the check's zero, they were 0.05 V off. The measured values were interpolated or scaled from other doses, and the other elements and quantities are unchecked at this one. No measured shift was compared for Zr.", "limits": "There is no silicon channel, gate metal or fixed charge, and the layer was put at the interface by hand. The potentials have no explicit long-range electrostatics. PET-MAD's energies favour large dipoles more than r²SCAN's do, so it probably exaggerates differences between layers. The slab's free faces can set its gap. The melt's height is fixed by an assumed volume for each oxide, which the added thickness mostly repeats.", "note": "This is one small glass. Its step scatters from glass to glass by 0.6 to 1.2 V, depending on the layer, so only the mean of many is a prediction. A state's shares are as the DFT code divides it among the atoms, and another division would give other shares.", "zero_of_the_shifts": "The blank only adds HfO₂ to HfO₂, which should shift nothing, yet its vacuum step lies 0.21 ± 0.05 V from that of the stack with no layer, for an unknown cause. So the zero of these shifts is unsure by about that much, and those from the blank were mostly more negative than the measured ones. This layer's mean shift is negative from the blank and positive from the stack with no layer, so the calculation doesn't show which way it moves a threshold.", "threshold_shift_of_all_cells_V": {"mean": -0.005, "standard_error": 0.066, "cells": 126, "mean_from_the_stack_with_no_layer": 0.207}, "r2SCAN": {"vacuum_step_hafnia_less_silica_eV": -1.292, "slab_gap_eV": 4.169, "highest_filled_state_shares": {"O": 0.96, "Si": 0.0, "Hf": 0.04, "Zr": 0.0}, "lowest_empty_state_shares": {"O": 0.45, "Si": 0.0, "Hf": 0.55, "Zr": 0.0}, "threshold_shift_V": 0.305, "largest_force_left_eV_per_angstrom": 0.084, "dopants": {"Zr": {"effective_coordination_number": 4.8, "oxygen_bond_angstrom": 2.063, "share_of_its_oxygens_on_Si": 0.44, "share_of_its_oxygens_on_Hf": 0.5}}, "Si_O_Si_bridges": 41, "oxygens_on_one_Si": 14, "O_O_bonds": 0}, "structure_from_the_learned_potentials": {"cell_angstrom": [10.5, 10.5, 28.0], "elements": "O O O O O O Si O O O O Si O Si O O O O O O Si Si O O O Si O O Si Si O O Si O O O Si Si O O O Si O Si O Si O O O O O Si Si Si O O Si Si O Si O Si O Si O O O Si O O O Si O O O Hf O O O Hf Hf Hf O O O Hf Hf O O O O O O O O O O O Hf O O Hf O Hf O Hf O O Hf Hf O O Hf O O Hf Hf Hf O O O O O Hf Hf Hf O O O O O O Hf O O O Hf Hf O O Hf Hf O O Zr O Zr O O O O O Zr O Zr O", "tags": "100011010110110101000100011010111101001101001011100110001101101100100010121122221211212212122221111112212112212121122112222121111212211211122212111111111111", "positions_angstrom": [[3.729, 7.475, 16.464], [0.661, 9.747, 8.226], [6.392, 0.08, 5.961], [7.056, 6.276, 7.851], [8.928, 8.946, 9.863], [6.611, 4.396, 9.728], [3.548, 4.322, 8.473], [1.351, 0.693, 12.884], [1.014, 5.761, 5.603], [9.597, 8.466, 12.334], [3.378, 5.623, 14.625], [2.032, 4.522, 5.902], [4.464, 6.584, 11.848], [7.299, 9.261, 9.924], [0.21, 8.219, 6.108], [8.694, 2.102, 9.519], [8.786, 9.761, 6.951], [3.593, 5.369, 9.684], [6.623, 9.384, 8.375], [3.448, 2.837, 9.12], [7.683, 5.137, 8.782], [3.444, 7.226, 14.883], [4.848, 4.446, 7.503], [6.923, 8.059, 6.026], [3.56, 4.6, 5.25], [10.316, 5.956, 9.51], [4.859, 4.039, 11.615], [0.083, 6.417, 8.014], [1.479, 10.409, 9.478], [8.781, 2.547, 7.975], [9.6, 10.069, 14.434], [2.327, 5.017, 11.965], [10.181, 8.528, 10.836], [1.023, 9.451, 10.711], [0.452, 0.403, 5.848], [0.742, 3.022, 12.118], [10.4, 6.648, 6.404], [6.131, 1.59, 6.528], [0.607, 4.614, 9.96], [7.116, 6.12, 14.612], [1.228, 3.154, 5.453], [0.832, 4.527, 11.576], [7.602, 1.926, 7.088], [0.953, 1.858, 6.414], [0.347, 7.126, 10.454], [5.069, 4.354, 5.897], [8.734, 5.831, 9.781], [6.597, 8.221, 10.949], [7.204, 2.705, 11.633], [2.431, 1.623, 7.023], [10.278, 2.245, 7.468], [0.555, 1.474, 11.729], [8.097, 1.558, 10.914], [3.51, 1.493, 8.216], [5.62, 2.829, 5.576], [5.017, 1.381, 7.682], [8.968, 8.759, 13.79], [6.459, 4.124, 11.333], [8.871, 6.285, 5.918], [3.789, 5.243, 11.298], [0.976, 1.318, 10.155], [7.275, 6.494, 6.259], [4.755, 7.923, 14.14], [4.41, 7.073, 17.827], [2.263, 4.556, 7.514], [8.531, 4.134, 7.843], [7.208, 0.252, 10.619], [10.399, 9.663, 6.78], [6.222, 5.468, 5.504], [3.064, 0.186, 9.025], [0.301, 5.18, 14.855], [7.186, 9.444, 6.84], [9.245, 1.58, 16.746], [4.016, 10.236, 22.738], [5.608, 0.434, 17.03], [9.678, 9.232, 18.989], [9.252, 2.589, 20.736], [7.512, 7.796, 22.692], [7.518, 10.238, 22.74], [5.763, 3.837, 22.32], [5.938, 4.383, 18.751], [7.515, 1.178, 21.215], [8.618, 3.375, 14.215], [7.268, 1.102, 19.048], [4.013, 2.543, 22.687], [3.984, 1.954, 17.567], [4.018, 6.423, 21.214], [9.265, 0.059, 20.926], [0.296, 3.5, 18.445], [4.012, 4.986, 22.746], [0.665, 2.127, 15.27], [2.258, 2.583, 20.735], [0.518, 4.983, 22.75], [9.26, 7.837, 20.735], [5.767, 0.06, 20.923], [7.767, 3.592, 18.189], [9.151, 5.952, 16.973], [7.294, 0.996, 15.178], [0.679, 1.791, 17.384], [7.505, 5.886, 19.183], [2.356, 3.249, 17.111], [5.768, 9.088, 22.312], [5.761, 2.586, 20.732], [7.338, 6.742, 16.43], [7.513, 4.988, 22.75], [9.284, 4.913, 18.71], [4.761, 8.47, 18.463], [0.508, 2.541, 22.69], [9.262, 3.838, 22.325], [5.927, 9.946, 18.827], [5.767, 5.307, 20.93], [5.642, 3.064, 17.098], [7.515, 6.426, 21.22], [2.437, 0.807, 16.685], [1.776, 5.67, 16.906], [2.269, 9.085, 22.313], [0.519, 6.42, 21.218], [7.268, 1.813, 17.198], [10.484, 8.37, 17.453], [2.274, 7.832, 20.728], [7.508, 2.544, 22.693], [4.022, 7.794, 22.686], [9.266, 5.31, 20.938], [0.47, 7.034, 16.034], [4.015, 1.174, 21.213], [2.124, 4.708, 18.653], [7.316, 8.874, 13.641], [7.798, 9.126, 18.692], [0.249, 0.491, 18.899], [0.524, 7.791, 22.684], [4.009, 3.686, 18.885], [2.267, 5.305, 20.928], [9.266, 9.089, 22.318], [1.901, 7.801, 14.822], [5.652, 5.996, 17.407], [0.516, 10.232, 22.743], [2.074, 4.285, 15.26], [2.463, 0.995, 14.564], [4.233, 0.852, 19.146], [2.263, 0.057, 20.924], [0.514, 1.173, 21.217], [2.264, 3.836, 22.32], [3.679, 6.2, 18.985], [5.768, 7.835, 20.728], [8.952, 5.228, 13.842], [7.106, 5.351, 12.211], [5.975, 9.904, 15.056], [6.707, 8.54, 16.341], [3.13, 2.777, 14.475], [9.332, 7.448, 14.733], [0.492, 5.973, 19.19], [9.392, 1.218, 11.914], [9.275, 1.539, 14.651], [10.1, 5.307, 12.257], [6.131, 7.202, 12.657], [4.234, 0.106, 14.502]]}, "structure_after_r2SCAN": {"cell_angstrom": [10.5, 10.5, 28.0], "elements": "O O O O O O Si O O O O Si O Si O O O O O O Si Si O O O Si O O Si Si O O Si O O O Si Si O O O Si O Si O Si O O O O O Si Si Si O O Si Si O Si O Si O Si O O O Si O O O Si O O O Hf O O O Hf Hf Hf O O O Hf Hf O O O O O O O O O O O Hf O O Hf O Hf O Hf O O Hf Hf O O Hf O O Hf Hf Hf O O O O O Hf Hf Hf O O O O O O Hf O O O Hf Hf O O Hf Hf O O Zr O Zr O O O O O Zr O Zr O", "tags": "100011010110110101000100011010111101001101001011100110001101101100100010121122221211212212122221111112212112212121122112222121111212211211122212111111111111", "positions_angstrom": [[3.722, 7.754, 16.282], [0.661, 9.747, 8.226], [6.392, 0.08, 5.961], [7.056, 6.276, 7.851], [8.948, 8.988, 9.84], [6.617, 4.393, 9.733], [3.548, 4.322, 8.473], [1.388, 0.761, 12.775], [1.014, 5.761, 5.603], [9.642, 8.496, 12.303], [3.48, 5.838, 14.481], [2.032, 4.522, 5.902], [4.481, 6.583, 11.826], [7.315, 9.273, 9.906], [0.21, 8.219, 6.108], [8.688, 2.101, 9.514], [8.786, 9.761, 6.951], [3.587, 5.359, 9.693], [6.623, 9.384, 8.375], [3.448, 2.837, 9.12], [7.683, 5.137, 8.782], [3.472, 7.448, 14.706], [4.848, 4.446, 7.503], [6.923, 8.059, 6.026], [3.56, 4.6, 5.25], [10.318, 5.976, 9.509], [4.868, 4.03, 11.62], [0.083, 6.417, 8.014], [1.484, 10.421, 9.456], [8.781, 2.547, 7.975], [9.644, 10.233, 14.334], [2.334, 4.985, 11.986], [10.205, 8.562, 10.802], [1.045, 9.489, 10.708], [0.452, 0.403, 5.848], [0.656, 3.053, 12.062], [10.4, 6.648, 6.404], [6.131, 1.59, 6.528], [0.642, 4.645, 9.932], [7.124, 6.376, 14.51], [1.228, 3.154, 5.453], [0.826, 4.559, 11.546], [7.602, 1.926, 7.088], [0.953, 1.858, 6.414], [0.369, 7.165, 10.417], [5.069, 4.354, 5.897], [8.738, 5.837, 9.775], [6.622, 8.205, 10.891], [7.213, 2.716, 11.648], [2.431, 1.623, 7.023], [10.278, 2.245, 7.468], [0.549, 1.507, 11.641], [8.076, 1.569, 10.9], [3.51, 1.493, 8.216], [5.62, 2.829, 5.576], [5.017, 1.381, 7.682], [8.986, 8.929, 13.71], [6.469, 4.143, 11.344], [8.871, 6.285, 5.918], [3.801, 5.237, 11.305], [0.95, 1.347, 10.073], [7.275, 6.494, 6.259], [4.776, 8.144, 13.968], [4.466, 7.339, 17.608], [2.263, 4.556, 7.514], [8.531, 4.134, 7.843], [7.196, 0.256, 10.622], [10.399, 9.663, 6.78], [6.222, 5.468, 5.504], [3.064, 0.186, 9.025], [0.387, 5.398, 14.673], [7.186, 9.444, 6.84], [9.322, 1.762, 16.54], [4.097, 10.46, 22.487], [5.67, 0.711, 16.784], [9.728, 9.469, 18.776], [9.333, 2.813, 20.486], [7.593, 8.019, 22.442], [7.599, 10.462, 22.49], [5.844, 4.06, 22.07], [5.984, 4.652, 18.48], [7.596, 1.402, 20.965], [8.623, 3.604, 14.281], [7.364, 1.318, 18.78], [4.094, 2.767, 22.437], [4.069, 2.192, 17.315], [4.099, 6.647, 20.964], [9.346, 0.283, 20.676], [0.363, 3.71, 18.228], [4.093, 5.21, 22.495], [0.731, 2.335, 15.06], [2.339, 2.806, 20.484], [0.599, 5.206, 22.499], [9.341, 8.06, 20.484], [5.848, 0.284, 20.672], [7.82, 3.824, 17.982], [9.247, 6.095, 16.739], [7.371, 1.215, 14.946], [0.744, 2.007, 17.171], [7.59, 6.156, 18.909], [2.413, 3.455, 16.91], [5.849, 9.312, 22.062], [5.842, 2.81, 20.482], [7.463, 7.063, 16.303], [7.594, 5.211, 22.499], [9.356, 5.108, 18.495], [4.784, 8.731, 18.276], [0.589, 2.764, 22.44], [9.343, 4.061, 22.074], [5.989, 10.195, 18.561], [5.848, 5.531, 20.68], [5.712, 3.337, 16.851], [7.596, 6.65, 20.97], [2.5, 1.01, 16.488], [1.875, 5.873, 16.704], [2.35, 9.309, 22.062], [0.6, 6.644, 20.967], [7.345, 2.078, 16.945], [10.513, 8.576, 17.256], [2.355, 8.056, 20.478], [7.589, 2.768, 22.442], [4.103, 8.017, 22.435], [9.347, 5.534, 20.687], [0.55, 7.221, 15.879], [4.096, 1.398, 20.962], [2.197, 4.912, 18.444], [7.357, 9.058, 13.498], [7.858, 9.323, 18.474], [0.337, 0.724, 18.692], [0.604, 8.015, 22.434], [4.09, 3.901, 18.652], [2.348, 5.528, 20.677], [9.347, 9.313, 22.067], [1.922, 7.982, 14.604], [5.72, 6.297, 17.167], [0.597, 10.456, 22.493], [2.16, 4.496, 15.06], [2.535, 1.188, 14.404], [4.31, 1.095, 18.897], [2.344, 0.28, 20.673], [0.595, 1.396, 20.967], [2.345, 4.06, 22.07], [3.779, 6.409, 18.752], [5.849, 8.059, 20.478], [8.968, 5.412, 13.792], [7.115, 5.373, 12.203], [6.039, 10.149, 14.832], [6.725, 8.825, 16.18], [3.23, 2.962, 14.341], [9.303, 7.65, 14.713], [0.571, 6.186, 18.95], [9.389, 1.241, 11.888], [9.356, 1.725, 14.44], [10.088, 5.357, 12.18], [6.135, 7.262, 12.622], [4.285, 0.304, 14.297]]}, "run_times": ["melt and quench of 2 cells with the learned potential PET-MAD, 64 runs (156 atoms): 1,876 to 5,556 s each on 4 vCPUs (AMD EPYC, Intel Xeon).", "r²SCAN relaxation, 128 runs (156 atoms): 100 to 693 s each on 16 vCPUs (AMD EPYC, Intel Xeon).", "HSE06 single point, 4 runs (156 atoms): 367 to 879 s each on 16 vCPUs (AMD EPYC, Intel Xeon)."]}